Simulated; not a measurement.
{"formula": "Ni7Pt5", "space_group": "Pmmm", "property": "relaxed structure and formation energy", "method": {"name": "r²SCAN", "program": "dft", "known_error": "On magnetic metals in our tests, it missed measured formation enthalpies by 0.08 eV per atom and volumes by 2% on average. Its competing phases and elements may have used any of our builds. Put on one zero, their energies agreed within 0.13 meV per atom in nine of ten, but about one magnetic run in fifty ended in another state."}, "notes": ["A learned potential took the relaxation's first steps, and DFT finished it. No distortion of lower symmetry was looked for, except any that an order of spins or orbitals brings, so the crystal may be unstable against one.", "The values with spin–orbit coupling rest on a further run, with no atom moved and the spins started along c. All the others leave it out.", "The hull is built from a list of measured and predicted phases of these elements, in the same method. Most of those were relaxed by a learned potential and then loosely by DFT, which in a few left the potential's cell as it was.", "In our tests the cohesive energies of 22 transition metals missed by 0.4 eV per atom on average, and a compound carries its elements' errors in proportion.", "The states at the Fermi level are averaged over about 0.1 eV.", "A label such as Ni1 counts that element's sites, in the structure's order.", "The formation energy is relative to ferromagnetic fcc Ni and fcc Pt.", "r²SCAN can give a metal moments that are too large, or that the real one lacks, and can choose the wrong order."], "values": {"formation_energy_eV_per_atom": -0.082, "energy_above_hull_meV_per_atom": 36, "cohesive_energy_eV_per_atom": 5.16, "band_gap_eV": 0.0, "states_at_fermi_level_per_eV_per_atom": 1.07, "unenhanced_sommerfeld_coefficient_mJ_per_K2_per_mol_of_atoms": 2.53, "density_g_per_cm3": 15.0, "volume_Å3_per_atom": 12.79, "magnetic_order": "ferromagnetic", "kind_of_order_is_decided_in_this_method": true, "net_moment_μB_per_formula_unit": 8.03, "formation_energy_with_spin_orbit_eV_per_atom": -0.075, "band_gap_with_spin_orbit_eV": 0.0, "states_at_fermi_level_with_spin_orbit_per_eV_per_atom": 1.11, "dimensions_of_bonding": 3, "is_polar": false, "nearest_neighbours_Å": {"Ni–Pt": 2.47, "Ni–Ni": 2.52, "Pt–Pt": 2.57}, "neighbours": {"Ni1": "4 Pt (2 at 2.47 and 2 at 2.64 Å) and 8 Ni at 2.60 Å [cuboctahedron]", "Ni2": "7 Pt (1 at 2.57 and 6 at 2.64 Å) and 5 Ni (4 at 2.62 and 1 at 2.75 Å) [cuboctahedron]", "Ni3": "7 Ni at 2.52 to 2.64 Å and 5 Pt (2 at 2.57, 2 at 2.59 and 1 at 2.68 Å) [cuboctahedron]", "Pt1": "12 Ni (2 at 2.57, 8 at 2.59 and 2 at 2.64 Å) [cuboctahedron]", "Pt2": "6 Pt (1 at 2.57, 1 at 2.70 and 4 at 2.72 Å) and 6 Ni (4 at 2.64 and 2 at 2.68 Å) [cuboctahedron]", "Pt3": "7 Ni (1 at 2.47, 4 at 2.57 and 2 at 2.64 Å) and 5 Pt (4 at 2.72 and 1 at 2.94 Å) [cuboctahedron]"}, "lowest_mixture_of_other_formulas": [{"formula": "NiPt", "space_group": "P4/mmm", "share_of_atoms": 0.667, "formation_energy_eV_per_atom": -0.132, "structure_is_from": "the Materials Project"}, {"formula": "Ni3Pt", "space_group": "Pm-3m", "share_of_atoms": 0.333, "formation_energy_eV_per_atom": -0.09, "structure_is_from": "the Materials Project"}], "energy_above_that_mixture_meV_per_atom": 36}, "structure": {"cell": {"a": 3.692, "b": 5.27, "c": 7.887}, "sites": [["Ni", "1a", 0, 0, 0], ["Ni", "2r", 0, 0.5, 0.3254], ["Ni", "4v", 0.5, 0.2505, 0.1597], ["Pt", "1e", 0, 0.5, 0], ["Pt", "2p", 0.5, 0.2564, 0.5], ["Pt", "2q", 0, 0, 0.3138]], "relaxed_in": "r²SCAN", "before_relaxation": {"source": "a calculated one from the Alexandria database", "space_group": "Pmmm", "cell": {"a": 3.723, "b": 5.332, "c": 7.928}, "sites": [["Ni", "1a", 0, 0, 0], ["Ni", "2r", 0, 0.5, 0.3263], ["Ni", "4v", 0.5, 0.251, 0.1598], ["Pt", "1e", 0, 0.5, 0], ["Pt", "2p", 0.5, 0.2563, 0.5], ["Pt", "2q", 0, 0, 0.315]]}}, "notes_on_the_results": {"notes": ["Another structure of this formula, one from Alexandria in space group P2, lies 12 meV per atom below the crystal. That structure has a formation energy of −0.095 eV per atom and 12.9 Å³ per atom, and is listed with 12 atoms in its primitive cell. On its own mesh of k-points, that structure's gap is zero in r²SCAN."]}, "run_times": {"relaxation_and_ground_state": ["The learned potential PET-OMat, first guess at the structure, which DFT may not use (12 atoms): 12 s on 4 vCPUs (AMD EPYC).", "r²SCAN single point, 17 runs (12 atoms): from 13 s (210 k-points, light settings) to 58 s (210 k-points, spin-polarised, light settings) on 4 vCPUs (AMD EPYC), summing to 9.1 min.", "r²SCAN single point, 27 runs (spin-polarised): from 18 s (24 atoms, 120 k-points, light settings) to 1.8 min (24 atoms, 135 k-points, light settings) on 16 vCPUs (AMD EPYC), summing to 21 min.", "r²SCAN relaxation, 3 runs (spin-polarised): from 13 s (12 atoms, 240 k-points, 2 steps) to 53 s (24 atoms, 128 k-points, 5 steps) on 16 vCPUs (AMD EPYC), summing to 95 s.", "r²SCAN single point with band energies (12 atoms, 560 k-points, bands at 250 k-points, spin-polarised): 61 s on 16 vCPUs (AMD EPYC).", "r²SCAN single point with density of states (12 atoms, 128 k-points, 1,024-point k-mesh for the density of states, spin-polarised): 26 s on 16 vCPUs (AMD EPYC).", "r²SCAN+SOC single point with density of states (12 atoms, 128 k-points, 1,024-point k-mesh for the density of states): 92 s on 16 vCPUs (AMD EPYC).", "Together these used 7.4 vCPU-hours."]}}